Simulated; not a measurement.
{"material": "amorphous SiO₂/largely crystalline HfO₂ with an oxide layer of 50% Mg and 50% Rb", "family": "dipole layers between amorphous silica and largely crystalline hafnia", "design": {"dopant": "Rb", "codopant": "Mg", "share": 50}, "added_cations_1e14_per_cm2": {"Mg": 3.63, "Rb": 3.63}, "method": "Learned potentials made this structure. NEP89 quenched the two films, and PET-MAD relaxed them, and then, with every mass set to 25 u, melted the middle of the stack at 5000 K, held it at 3200 K for 4.5 ps, cooled it to 1400 K in 9 ps and then to 100 K, and relaxed it. r²SCAN at 500 eV (PAW, Γ point, dipole correction) then relaxed it for up to 12 steps, towards 0.12 eV/Å. Atoms tagged 0 stayed where the potentials put them, and those tagged 2 moved as one body. The undoped stacks' and crystalline oxides' values were calculated beforehand in the DFT code, with the same PAW files. A threshold shift is the vacuum step of a blank, which is the same stack with a layer of HfO₂, less this stack's.", "check_against_measurements": "This method missed its check: for six elements, differences between mean shifts were 0.32 V off, where 0.25 was allowed and predicting no change gives 0.44. That supports a large change's direction, and not its size. The other quantities are unchecked. No measured shift was compared for Rb.", "limits": "There is no silicon channel, gate metal or fixed charge, and the layer was put at the interface by hand. The potentials have no explicit long-range electrostatics. PET-MAD's energies favour large dipoles more than r²SCAN's do, so it probably exaggerates differences between layers. The slab's free faces can set its gap. The melt's height is fixed by an assumed volume for each oxide, which the added thickness mostly repeats.", "note": "This is one small glass. Its step scatters from glass to glass by 0.6 to 1.2 V, depending on the layer, so only the mean of many is a prediction. A state's shares are as the DFT code divides it among the atoms, and another division would give other shares.", "zero_of_the_shifts": "The blank only adds HfO₂ to HfO₂, which should shift nothing, yet its vacuum step lies 0.26 ± 0.05 V from that of the stack with no layer, for an unknown cause. So the zero of these shifts is unsure by about that much, and those from the blank were mostly more negative than the measured ones.", "threshold_shift_of_all_cells_V": {"mean": -1.329, "standard_error": 0.092, "cells": 126, "mean_from_the_stack_with_no_layer": -1.071}, "r2SCAN": {"vacuum_step_hafnia_less_silica_eV": 1.862, "slab_gap_eV": 2.332, "highest_filled_state_shares": {"Si": 0.0, "O": 0.95, "Hf": 0.05, "Mg": 0.0, "Rb": 0.0}, "lowest_empty_state_shares": {"Si": 0.27, "O": 0.69, "Hf": 0.0, "Mg": 0.0, "Rb": 0.04}, "threshold_shift_V": -3.267, "largest_force_left_eV_per_angstrom": 0.073, "dopants": {"Mg": {"effective_coordination_number": 4.13, "oxygen_bond_angstrom": 2.009, "share_of_its_oxygens_on_Si": 0.62, "share_of_its_oxygens_on_Hf": 0.54}, "Rb": {"effective_coordination_number": 4.14, "oxygen_bond_angstrom": 2.771, "share_of_its_oxygens_on_Si": 0.69, "share_of_its_oxygens_on_Hf": 0.31}}, "Si_O_Si_bridges": 43, "oxygens_on_one_Si": 10, "O_O_bonds": 0}, "structure_from_the_learned_potentials": {"cell_angstrom": [10.5, 10.5, 28.0], "elements": "Si O Si O O Si Si O Si O O O O Si O Si O O O O Si O Si O O Si Si Si O O O O Si O O Si O O O Si O O O Si O Si O O O O O O O Si Si O O O O O O O Si Si Si O Si O O Si O O O Hf O O O Hf Hf O Hf O O O O O O O O O O Hf O O O Hf O O O Hf O O O O O Hf O O O Hf O Hf O Hf Hf O Hf O O O O O Hf Hf O Hf Hf O O O Hf O Hf Hf O O Hf O O O Hf O Hf Hf O Mg Rb Mg O O Mg O Rb Rb Mg O O Rb", "tags": "00001100011011111111101000011110101011010100110101001100111000000000110012211121221212212221111111212211222122122122121112221111221221122122211111111111111111", "positions_angstrom": [[4.75, 7.036, 8.359], [2.42, 5.132, 5.613], [0.911, 1.338, 5.878], [9.968, 1.146, 5.109], [10.338, 4.769, 9.123], [6.67, 5.833, 10.104], [4.015, 5.354, 5.99], [6.361, 6.863, 8.569], [9.177, 10.267, 5.542], [9.901, 7.287, 8.845], [6.77, 2.451, 12.093], [8.077, 5.046, 7.711], [2.044, 3.679, 12.835], [4.155, 0.753, 10.893], [6.492, 4.196, 10.033], [9.141, 5.83, 8.852], [2.322, 7.723, 11.891], [6.308, 4.13, 16.365], [4.748, 0.709, 9.358], [1.613, 8.806, 9.568], [1.459, 4.844, 8.984], [4.184, 5.686, 7.599], [2.881, 8.394, 10.616], [8.884, 2.545, 7.823], [4.571, 6.675, 5.202], [6.017, 2.934, 5.965], [1.333, 4.062, 6.206], [7.235, 2.806, 10.582], [5.191, 0.55, 12.075], [6.084, 6.367, 11.506], [3.273, 9.934, 10.903], [9.097, 10.41, 7.182], [2.098, 3.103, 11.367], [2.568, 8.235, 5.222], [6.196, 5.719, 14.291], [8.727, 3.839, 6.85], [9.494, 0.785, 12.272], [6.984, 1.57, 9.502], [7.56, 3.459, 5.761], [5.464, 5.337, 15.715], [10.188, 4.301, 6.213], [8.843, 2.93, 10.71], [1.618, 2.688, 5.372], [0.97, 7.788, 8.574], [1.815, 6.396, 8.667], [9.831, 1.618, 11.002], [4.386, 8.223, 7.298], [3.387, 2.149, 11.027], [6.209, 0.022, 7.217], [9.762, 0.711, 9.591], [0.701, 8.116, 7.04], [10.209, 9.089, 5.021], [2.199, 4.372, 10.311], [5.795, 1.639, 13.161], [6.171, 10.5, 5.587], [0.667, 1.459, 7.477], [8.267, 6.051, 10.195], [5.823, 8.186, 13.405], [4.026, 7.581, 9.726], [5.818, 1.536, 5.126], [7.659, 10.104, 5.012], [1.819, 3.884, 7.728], [4.148, 8.184, 5.676], [5.887, 1.155, 8.327], [1.2, 8.951, 5.735], [4.926, 4.071, 5.573], [9.696, 1.158, 8.068], [5.078, 9.391, 5.086], [1.088, 7.805, 14.442], [5.525, 6.654, 13.083], [1.77, 10.483, 5.747], [5.759, 2.565, 7.536], [4.466, 7.643, 18.88], [4.432, 2.46, 22.564], [0.432, 9.463, 20.976], [4.396, 4.598, 18.652], [8.868, 2.266, 18.754], [5.576, 9.45, 18.851], [7.098, 7.709, 21.461], [3.918, 9.927, 17.8], [4.435, 5.958, 22.563], [3.289, 0.71, 22.986], [8.954, 9.396, 18.764], [5.731, 7.708, 22.934], [1.592, 9.056, 17.153], [0.434, 5.962, 20.976], [5.683, 9.462, 20.977], [7.004, 4.318, 19.334], [0.479, 4.209, 22.931], [8.208, 2.459, 21.172], [8.211, 5.96, 21.171], [3.128, 4.0, 17.375], [6.942, 7.793, 19.274], [1.687, 4.107, 19.294], [3.98, 2.103, 16.821], [5.811, 5.987, 18.785], [7.636, 6.001, 17.488], [6.836, 0.522, 19.248], [8.539, 4.21, 22.984], [0.745, 5.931, 18.747], [5.68, 2.461, 20.977], [3.291, 7.71, 22.985], [1.542, 2.646, 17.159], [1.643, 7.74, 19.393], [0.429, 2.458, 20.973], [9.684, 2.458, 22.56], [3.288, 4.21, 22.988], [3.935, 4.694, 15.577], [5.73, 4.209, 22.933], [9.687, 9.459, 22.564], [7.63, 2.082, 16.556], [9.683, 5.958, 22.561], [0.482, 0.711, 22.933], [7.981, 3.897, 17.703], [1.847, 4.21, 21.46], [2.961, 9.461, 21.174], [2.458, 0.767, 17.058], [5.683, 5.959, 20.976], [9.04, 9.027, 15.943], [10.357, 0.596, 17.508], [2.217, 5.994, 17.338], [8.541, 0.712, 22.988], [4.434, 9.46, 22.562], [7.097, 0.71, 21.462], [9.959, 4.42, 18.002], [0.419, 9.369, 18.855], [8.224, 7.917, 17.514], [6.675, 9.422, 17.077], [2.958, 2.461, 21.175], [2.961, 5.959, 21.174], [8.239, 0.594, 17.749], [5.731, 0.711, 22.935], [1.847, 0.709, 21.459], [3.337, 7.816, 17.222], [3.998, 6.137, 13.162], [8.209, 9.46, 21.18], [1.849, 7.71, 21.459], [1.61, 0.69, 19.226], [8.54, 7.707, 22.987], [0.481, 7.711, 22.932], [7.096, 4.21, 21.459], [5.192, 6.562, 16.756], [0.474, 9.246, 15.496], [0.342, 2.485, 18.789], [6.24, 0.697, 14.407], [5.728, 2.258, 15.803], [2.735, 0.153, 8.148], [3.674, 4.244, 13.689], [4.905, 2.759, 13.868], [0.825, 2.246, 10.919], [2.919, 7.715, 13.785], [10.095, 7.348, 17.942], [7.654, 9.363, 11.669], [0.293, 6.034, 12.397], [5.668, 9.316, 15.041], [1.615, 0.388, 15.284], [3.845, 8.464, 15.415], [10.101, 2.22, 14.595]]}, "structure_after_r2SCAN": {"cell_angstrom": [10.5, 10.5, 28.0], "elements": "Si O Si O O Si Si O Si O O O O Si O Si O O O O Si O Si O O Si Si Si O O O O Si O O Si O O O Si O O O Si O Si O O O O O O O Si Si O O O O O O O Si Si Si O Si O O Si O O O Hf O O O Hf Hf O Hf O O O O O O O O O O Hf O O O Hf O O O Hf O O O O O Hf O O O Hf O Hf O Hf Hf O Hf O O O O O Hf Hf O Hf Hf O O O Hf O Hf Hf O O Hf O O O Hf O Hf Hf O Mg Rb Mg O O Mg O Rb Rb Mg O O Rb", "tags": "00001100011011111111101000011110101011010100110101001100111000000000110012211121221212212221111111212211222122122122121112221111221221122122211111111111111111", "positions_angstrom": [[4.75, 7.036, 8.359], [2.42, 5.132, 5.613], [0.911, 1.338, 5.878], [9.968, 1.146, 5.109], [10.387, 4.782, 9.137], [6.698, 5.829, 10.038], [4.015, 5.354, 5.99], [6.361, 6.863, 8.569], [9.177, 10.267, 5.542], [9.905, 7.281, 8.817], [6.887, 2.405, 12.026], [8.077, 5.046, 7.711], [2.131, 3.656, 12.742], [4.201, 0.687, 10.873], [6.528, 4.186, 9.983], [9.174, 5.817, 8.856], [2.283, 7.603, 11.813], [6.546, 4.107, 16.171], [4.771, 0.62, 9.323], [1.611, 8.812, 9.557], [1.508, 4.862, 8.983], [4.184, 5.686, 7.599], [2.87, 8.359, 10.606], [8.884, 2.545, 7.823], [4.571, 6.675, 5.202], [6.017, 2.934, 5.965], [1.333, 4.062, 6.206], [7.292, 2.81, 10.525], [5.306, 0.494, 11.973], [6.075, 6.392, 11.381], [3.286, 9.888, 10.929], [9.097, 10.41, 7.182], [2.202, 3.115, 11.262], [2.568, 8.235, 5.222], [6.373, 5.631, 14.049], [8.727, 3.839, 6.85], [9.77, 0.982, 12.299], [7.002, 1.572, 9.462], [7.56, 3.459, 5.761], [5.688, 5.299, 15.514], [10.188, 4.301, 6.213], [8.9, 2.962, 10.614], [1.618, 2.688, 5.372], [0.97, 7.788, 8.574], [1.83, 6.41, 8.622], [9.945, 1.714, 10.943], [4.386, 8.223, 7.298], [3.447, 2.1, 10.944], [6.209, 0.022, 7.217], [9.786, 0.719, 9.591], [0.701, 8.116, 7.04], [10.209, 9.089, 5.021], [2.359, 4.409, 10.244], [5.888, 1.584, 13.061], [6.171, 10.5, 5.587], [0.667, 1.459, 7.477], [8.293, 6.028, 10.177], [5.974, 8.152, 13.331], [4.019, 7.582, 9.701], [5.818, 1.536, 5.126], [7.659, 10.104, 5.012], [1.819, 3.884, 7.728], [4.148, 8.184, 5.676], [5.887, 1.155, 8.327], [1.2, 8.951, 5.735], [4.926, 4.071, 5.573], [9.696, 1.158, 8.068], [5.078, 9.391, 5.086], [1.156, 7.879, 14.275], [5.62, 6.647, 12.977], [1.77, 10.483, 5.747], [5.759, 2.565, 7.536], [4.803, 7.629, 18.656], [4.797, 2.451, 22.243], [0.797, 9.455, 20.655], [4.714, 4.618, 18.439], [9.209, 2.212, 18.385], [5.895, 9.434, 18.572], [7.463, 7.701, 21.14], [4.23, 9.91, 17.549], [4.8, 5.95, 22.242], [3.654, 0.702, 22.665], [9.251, 9.401, 18.433], [6.096, 7.7, 22.613], [1.89, 9.089, 16.885], [0.799, 5.953, 20.654], [6.048, 9.454, 20.656], [7.37, 4.318, 19.015], [0.844, 4.201, 22.61], [8.573, 2.451, 20.851], [8.576, 5.952, 20.85], [3.42, 3.959, 17.226], [7.296, 7.764, 18.942], [2.015, 4.095, 18.976], [4.293, 2.093, 16.687], [6.152, 5.969, 18.496], [7.992, 5.971, 17.111], [7.164, 0.514, 18.898], [8.904, 4.202, 22.662], [1.018, 5.925, 18.455], [6.045, 2.453, 20.656], [3.656, 7.702, 22.664], [1.833, 2.614, 16.864], [2.009, 7.735, 19.034], [0.794, 2.45, 20.652], [10.049, 2.45, 22.239], [3.653, 4.202, 22.667], [4.166, 4.662, 15.41], [6.095, 4.2, 22.612], [10.052, 9.451, 22.243], [7.946, 2.08, 16.201], [10.048, 5.95, 22.24], [0.847, 0.703, 22.612], [8.308, 3.875, 17.39], [2.212, 4.202, 21.139], [3.326, 9.452, 20.852], [2.776, 0.737, 16.796], [6.048, 5.951, 20.655], [9.232, 9.102, 15.625], [10.663, 0.502, 17.086], [2.492, 5.951, 17.076], [8.906, 0.704, 22.667], [4.799, 9.452, 22.241], [7.462, 0.702, 21.141], [10.282, 4.407, 17.7], [0.704, 9.356, 18.56], [8.522, 7.899, 17.193], [6.932, 9.376, 16.776], [3.323, 2.452, 20.854], [3.326, 5.951, 20.853], [8.532, 0.555, 17.371], [6.096, 0.703, 22.614], [2.212, 0.701, 21.138], [3.556, 7.778, 17.097], [4.093, 6.143, 13.076], [8.574, 9.452, 20.859], [2.214, 7.702, 21.138], [1.888, 0.693, 18.889], [8.905, 7.699, 22.666], [0.846, 7.703, 22.611], [7.461, 4.202, 21.138], [5.484, 6.566, 16.506], [0.695, 9.398, 15.301], [0.659, 2.482, 18.499], [6.377, 0.648, 14.28], [5.991, 2.232, 15.663], [2.666, 0.215, 8.238], [3.801, 4.227, 13.564], [4.974, 2.7, 13.715], [0.914, 2.358, 10.673], [2.991, 7.684, 13.701], [10.405, 7.369, 17.642], [8.074, 9.426, 12.233], [0.188, 5.996, 12.614], [5.786, 9.261, 14.981], [1.982, 0.415, 14.978], [3.982, 8.406, 15.25], [10.606, 2.43, 14.542]]}, "run_times": ["melt and quench of 2 cells with the learned potential PET-MAD, 64 runs (158 atoms): 4,064 to 5,571 s each on 4 vCPUs (AMD EPYC).", "r²SCAN relaxation, 126 runs (158 atoms): 115 to 1,168 s each on 16 vCPUs (AMD EPYC, Intel Xeon).", "HSE06 single point, 4 runs (158 atoms): 514 to 966 s each on 16 vCPUs (AMD EPYC, Intel Xeon)."]}